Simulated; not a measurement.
{"material": "amorphous SiO₂/largely crystalline HfO₂ with an oxide layer of 75% Ba and 25% Ti", "family": "dipole layers between amorphous silica and largely crystalline hafnia", "design": {"dopant": "Ba", "codopant": "Ti", "share": 25}, "added_cations_1e14_per_cm2": {"Ba": 5.44, "Ti": 1.81}, "method": "Learned potentials made this structure. NEP89 quenched the two films, and PET-MAD relaxed them, and then, with every mass set to 25 u, melted the middle of the stack at 5000 K, held it at 3200 K for 4.5 ps, cooled it to 1400 K in 9 ps and then to 100 K, and relaxed it. r²SCAN at 500 eV (PAW, Γ point, dipole correction) then relaxed it for up to 12 steps, towards 0.12 eV/Å. Atoms tagged 0 stayed where the potentials put them, and those tagged 2 moved as one body. The undoped stacks' and crystalline oxides' values were calculated beforehand in the DFT code, with the same PAW files. A threshold shift is the vacuum step of a blank, which is the same stack with a layer of HfO₂, less this stack's.", "check_against_measurements": "This method missed its check: for six elements, differences between mean shifts were 0.32 V off, where 0.25 was allowed and predicting no change gives 0.44. That supports a large change's direction, and not its size. The other quantities are unchecked. No measured shift was compared for Ba. Measured with Ti alone, in other stacks: about +0.25 V for 1 nm of its oxide (Maeng et al., Applied Physics Letters 96, 082905, 2010).", "limits": "There is no silicon channel, gate metal or fixed charge, and the layer was put at the interface by hand. The potentials have no explicit long-range electrostatics. PET-MAD's energies favour large dipoles more than r²SCAN's do, so it probably exaggerates differences between layers. The slab's free faces can set its gap. The melt's height is fixed by an assumed volume for each oxide, which the added thickness mostly repeats.", "note": "This is one small glass. Its step scatters from glass to glass by 0.6 to 1.2 V, depending on the layer, so only the mean of many is a prediction. A state's shares are as the DFT code divides it among the atoms, and another division would give other shares.", "zero_of_the_shifts": "The blank only adds HfO₂ to HfO₂, which should shift nothing, yet its vacuum step lies 0.26 ± 0.05 V from that of the stack with no layer, for an unknown cause. So the zero of these shifts is unsure by about that much, and those from the blank were mostly more negative than the measured ones.", "threshold_shift_of_all_cells_V": {"mean": -1.033, "standard_error": 0.081, "cells": 127, "mean_from_the_stack_with_no_layer": -0.768}, "r2SCAN": {"vacuum_step_hafnia_less_silica_eV": -0.56, "slab_gap_eV": 3.761, "highest_filled_state_shares": {"O": 0.93, "Si": 0.0, "Hf": 0.04, "Ba": 0.02, "Ti": 0.0}, "lowest_empty_state_shares": {"O": 0.26, "Si": 0.02, "Hf": 0.01, "Ba": 0.02, "Ti": 0.68}, "threshold_shift_V": -0.735, "largest_force_left_eV_per_angstrom": 0.097, "dopants": {"Ba": {"effective_coordination_number": 5.42, "oxygen_bond_angstrom": 2.68, "share_of_its_oxygens_on_Si": 0.52, "share_of_its_oxygens_on_Hf": 0.52}, "Ti": {"effective_coordination_number": 3.67, "oxygen_bond_angstrom": 1.822, "share_of_its_oxygens_on_Si": 0.12, "share_of_its_oxygens_on_Hf": 0.5}}, "Si_O_Si_bridges": 42, "oxygens_on_one_Si": 12, "O_O_bonds": 0}, "structure_from_the_learned_potentials": {"cell_angstrom": [10.5, 10.5, 29.0], "elements": "O O Si O O O O Si O O O Si O O O Si O Si Si O O O O O O O Si O Si Si O O O Si O O Si O Si O Si O O O O Si O O Si O Si O O O O Si O O Si O O Si Si O O Si Si O Si Si O O O O Hf O O O O O O O O O Hf Hf O Hf Hf O O Hf O Hf O O O Hf O Hf Hf O O O O O O Hf Hf O O O Hf Hf O O Hf O Hf O O Hf O O O Hf O O O O Hf Hf O Hf O O O Hf O O O O Hf Hf O Ba O O Ba Ba Ti Ba O O Ti O O Ba O O Ba O", "tags": "100010011000011001001011001001101010111110011001111100111000010011110011221211122212221211122112112121212221221112121211222212211112221121112121111111111111111111", "positions_angstrom": [[6.274, 9.032, 9.703], [10.329, 9.98, 5.236], [3.38, 1.358, 5.939], [6.757, 5.049, 8.132], [0.875, 9.136, 9.548], [6.169, 8.656, 5.435], [4.841, 9.188, 7.618], [1.639, 0.748, 12.766], [2.788, 9.705, 16.569], [3.032, 5.545, 5.01], [8.821, 7.913, 5.311], [7.364, 7.682, 5.979], [7.902, 3.769, 6.164], [8.033, 7.485, 10.274], [1.708, 10.185, 13.953], [0.332, 0.782, 6.054], [10.494, 8.426, 7.344], [4.17, 2.074, 8.957], [10.331, 9.633, 8.433], [9.469, 2.91, 8.16], [8.854, 5.023, 9.917], [4.723, 3.605, 8.76], [3.458, 4.217, 12.021], [5.248, 0.855, 9.186], [10.488, 4.592, 6.455], [1.016, 7.548, 5.045], [9.927, 3.879, 9.47], [3.54, 8.05, 5.673], [9.413, 3.357, 6.599], [3.765, 2.695, 11.841], [8.145, 2.556, 12.337], [0.295, 0.471, 7.657], [10.247, 3.088, 10.854], [10.304, 8.426, 5.714], [1.763, 0.043, 11.34], [1.853, 0.997, 5.618], [2.133, 9.161, 10.588], [6.309, 5.362, 10.563], [8.085, 10.138, 16.636], [6.698, 9.299, 16.4], [9.757, 2.762, 12.393], [9.912, 2.078, 5.732], [6.963, 6.157, 5.675], [5.376, 2.373, 12.125], [0.784, 4.628, 8.926], [3.625, 4.202, 5.776], [1.872, 6.428, 7.176], [0.173, 1.488, 12.854], [7.666, 8.464, 9.027], [3.597, 9.349, 9.875], [6.146, 4.196, 9.389], [10.079, 3.826, 13.578], [3.558, 1.579, 7.546], [3.666, 2.724, 5.087], [6.892, 2.886, 10.043], [4.931, 9.776, 9.102], [8.08, 10.066, 18.344], [4.324, 0.111, 5.472], [2.386, 6.914, 5.692], [5.187, 4.408, 6.144], [7.48, 7.823, 7.578], [7.88, 5.921, 10.891], [4.714, 9.126, 6.016], [2.556, 3.998, 7.0], [2.189, 7.903, 11.56], [9.587, 4.478, 15.01], [6.844, 2.047, 11.479], [2.929, 1.756, 12.925], [6.7, 4.818, 6.521], [1.29, 4.928, 7.412], [0.972, 7.399, 17.935], [8.792, 9.64, 8.976], [6.383, 5.81, 23.925], [1.133, 8.564, 22.165], [4.634, 0.98, 19.739], [1.125, 5.837, 21.973], [4.696, 9.928, 18.46], [1.227, 2.3, 18.248], [9.665, 1.943, 19.631], [4.637, 8.566, 22.153], [4.636, 0.591, 21.968], [6.384, 0.56, 23.921], [10.395, 3.882, 16.343], [2.881, 5.812, 23.919], [9.886, 9.684, 22.462], [8.132, 1.847, 23.558], [2.917, 4.713, 20.292], [8.132, 7.096, 23.555], [1.163, 0.876, 19.851], [4.294, 2.108, 18.017], [4.596, 4.878, 18.206], [4.633, 1.849, 23.552], [4.632, 3.315, 22.162], [2.863, 8.915, 18.317], [9.432, 9.221, 16.433], [9.883, 8.249, 23.99], [8.503, 9.011, 12.961], [8.024, 0.805, 19.978], [6.381, 8.252, 23.977], [4.669, 6.027, 19.854], [4.633, 7.101, 23.546], [8.314, 4.597, 18.306], [6.381, 3.002, 23.986], [6.47, 1.903, 19.574], [1.129, 3.312, 22.162], [9.88, 5.807, 23.925], [8.139, 8.561, 22.165], [6.321, 8.664, 18.56], [9.878, 4.431, 22.455], [9.88, 3.0, 23.983], [4.652, 7.446, 17.845], [9.923, 4.655, 20.331], [8.041, 5.955, 19.802], [2.88, 4.432, 22.455], [9.823, 9.912, 20.324], [2.886, 8.251, 23.976], [1.187, 6.231, 19.945], [9.886, 0.559, 23.934], [10.024, 3.617, 18.557], [2.905, 7.26, 19.804], [2.881, 3.001, 23.982], [2.886, 9.684, 22.451], [8.139, 0.586, 21.977], [4.634, 5.836, 21.97], [8.088, 7.467, 18.271], [1.131, 1.848, 23.554], [2.888, 0.56, 23.919], [0.956, 9.991, 18.396], [5.298, 5.792, 15.354], [6.449, 9.88, 20.324], [9.83, 8.638, 18.592], [6.383, 4.433, 22.456], [8.13, 3.308, 22.162], [1.13, 7.098, 23.554], [2.89, 2.039, 20.139], [5.801, 8.583, 12.932], [8.13, 5.836, 21.973], [2.96, 3.461, 18.543], [6.377, 4.797, 20.365], [2.794, 10.011, 20.185], [1.129, 0.589, 21.973], [6.286, 7.243, 19.978], [6.39, 9.684, 22.451], [1.203, 5.811, 16.536], [6.982, 0.444, 11.471], [7.552, 7.062, 14.88], [8.158, 6.088, 12.421], [2.689, 6.871, 15.729], [6.537, 3.251, 16.976], [4.185, 6.389, 12.608], [4.127, 5.992, 16.594], [0.278, 7.977, 13.268], [8.203, 1.161, 16.227], [3.336, 2.127, 10.337], [7.137, 9.158, 11.933], [10.313, 6.006, 15.037], [9.906, 7.194, 20.036], [4.419, 10.125, 14.916], [1.111, 4.908, 18.436], [8.034, 4.544, 15.227], [0.667, 0.821, 16.054], [2.771, 4.505, 16.595]]}, "structure_after_r2SCAN": {"cell_angstrom": [10.5, 10.5, 29.0], "elements": "O O Si O O O O Si O O O Si O O O Si O Si Si O O O O O O O Si O Si Si O O O Si O O Si O Si O Si O O O O Si O O Si O Si O O O O Si O O Si O O Si Si O O Si Si O Si Si O O O O Hf O O O O O O O O O Hf Hf O Hf Hf O O Hf O Hf O O O Hf O Hf Hf O O O O O O Hf Hf O O O Hf Hf O O Hf O Hf O O Hf O O O Hf O O O O Hf Hf O Hf O O O Hf O O O O Hf Hf O Ba O O Ba Ba Ti Ba O O Ti O O Ba O O Ba O", "tags": "100010011000011001001011001001101010111110011001111100111000010011110011221211122212221211122112112121212221221112121211222212211112221121112121111111111111111111", "positions_angstrom": [[6.28, 9.043, 9.682], [10.329, 9.98, 5.236], [3.38, 1.358, 5.939], [6.757, 5.049, 8.132], [0.879, 9.122, 9.526], [6.169, 8.656, 5.435], [4.841, 9.188, 7.618], [1.592, 0.846, 12.632], [2.557, 9.806, 16.257], [3.032, 5.545, 5.01], [8.821, 7.913, 5.311], [7.364, 7.682, 5.979], [7.902, 3.769, 6.164], [8.032, 7.488, 10.238], [1.683, 10.259, 13.779], [0.332, 0.782, 6.054], [10.494, 8.426, 7.344], [4.197, 2.072, 8.935], [10.331, 9.633, 8.433], [9.469, 2.91, 8.16], [8.854, 5.042, 9.896], [4.723, 3.605, 8.76], [3.44, 4.289, 11.82], [5.304, 0.876, 9.127], [10.488, 4.592, 6.455], [1.016, 7.548, 5.045], [9.915, 3.896, 9.442], [3.54, 8.05, 5.673], [9.413, 3.357, 6.599], [3.738, 2.76, 11.757], [8.092, 2.571, 12.306], [0.295, 0.471, 7.657], [10.214, 3.051, 10.781], [10.304, 8.426, 5.714], [1.723, 0.177, 11.191], [1.853, 0.997, 5.618], [2.133, 9.247, 10.556], [6.303, 5.39, 10.539], [7.899, 10.293, 16.295], [6.508, 9.456, 16.075], [9.694, 2.789, 12.306], [9.912, 2.078, 5.732], [6.963, 6.157, 5.675], [5.332, 2.413, 12.1], [0.782, 4.642, 8.921], [3.625, 4.202, 5.776], [1.872, 6.428, 7.176], [0.108, 1.529, 12.795], [7.672, 8.476, 9.015], [3.605, 9.428, 9.859], [6.133, 4.215, 9.388], [10.02, 3.92, 13.407], [3.558, 1.579, 7.546], [3.666, 2.724, 5.087], [6.883, 2.906, 10.022], [4.948, 9.806, 9.087], [7.881, 10.224, 17.997], [4.324, 0.111, 5.472], [2.386, 6.914, 5.692], [5.187, 4.408, 6.144], [7.48, 7.823, 7.578], [7.873, 5.937, 10.867], [4.714, 9.126, 6.016], [2.556, 3.998, 7.0], [2.196, 8.031, 11.566], [9.381, 4.576, 14.766], [6.796, 2.074, 11.452], [2.853, 1.876, 12.84], [6.7, 4.818, 6.521], [1.29, 4.928, 7.412], [0.764, 7.54, 17.593], [8.791, 9.654, 8.968], [6.155, 6.001, 23.584], [0.905, 8.755, 21.823], [4.422, 1.131, 19.401], [0.897, 6.027, 21.632], [4.474, 10.075, 18.116], [1.01, 2.455, 17.949], [9.437, 2.103, 19.303], [4.409, 8.757, 21.812], [4.408, 0.782, 21.627], [6.155, 0.751, 23.579], [10.182, 3.991, 16.095], [2.653, 6.002, 23.578], [9.658, 9.875, 22.121], [7.903, 2.038, 23.216], [2.704, 4.883, 19.964], [7.904, 7.287, 23.214], [0.943, 1.044, 19.526], [4.056, 2.243, 17.675], [4.378, 5.026, 17.874], [4.405, 2.04, 23.21], [4.404, 3.505, 21.821], [2.639, 9.068, 18.008], [9.242, 9.366, 16.1], [9.655, 8.44, 23.648], [8.45, 9.069, 12.906], [7.801, 0.962, 19.638], [6.153, 8.442, 23.635], [4.454, 6.181, 19.527], [4.405, 7.292, 23.205], [8.089, 4.76, 17.97], [6.153, 3.192, 23.645], [6.254, 2.061, 19.208], [0.901, 3.503, 21.82], [9.652, 5.998, 23.584], [7.911, 8.752, 21.823], [6.102, 8.835, 18.215], [9.65, 4.622, 22.114], [9.652, 3.19, 23.641], [4.437, 7.6, 17.458], [9.699, 4.84, 19.995], [7.814, 6.122, 19.454], [2.651, 4.623, 22.114], [9.589, 10.083, 19.984], [2.658, 8.441, 23.635], [0.966, 6.394, 19.613], [9.658, 0.749, 23.593], [9.795, 3.776, 18.252], [2.694, 7.415, 19.453], [2.652, 3.191, 23.641], [2.658, 9.874, 22.11], [7.91, 0.776, 21.636], [4.406, 6.027, 21.628], [7.872, 7.617, 17.918], [0.903, 2.038, 23.213], [2.659, 0.75, 23.577], [0.742, 10.143, 18.086], [5.105, 5.866, 15.066], [6.226, 10.056, 19.974], [9.618, 8.8, 18.264], [6.155, 4.623, 22.115], [7.901, 3.498, 21.821], [0.902, 7.289, 23.212], [2.685, 2.203, 19.824], [5.758, 8.613, 12.834], [7.902, 6.026, 21.632], [2.743, 3.604, 18.236], [6.152, 4.97, 20.018], [2.584, 10.188, 19.855], [0.9, 0.78, 21.632], [6.055, 7.416, 19.618], [6.161, 9.874, 22.11], [1.001, 5.923, 16.244], [6.917, 0.478, 11.41], [7.417, 7.166, 14.778], [8.141, 6.122, 12.388], [2.465, 6.947, 15.336], [6.298, 3.378, 16.64], [4.129, 6.457, 12.503], [3.91, 6.117, 16.276], [0.269, 8.101, 13.252], [8.016, 1.311, 15.876], [3.344, 2.097, 10.288], [7.101, 9.193, 11.863], [10.054, 6.119, 14.824], [9.689, 7.371, 19.695], [4.278, 10.223, 14.694], [0.908, 5.046, 18.129], [7.825, 4.586, 14.931], [0.489, 0.984, 15.777], [2.558, 4.617, 16.284]]}, "run_times": ["melt and quench of 2 cells with the learned potential PET-MAD, 64 runs (162 atoms): 2,388 to 5,431 s each on 4 vCPUs (AMD EPYC, Intel Xeon).", "r²SCAN relaxation, 127 runs (162 atoms): 102 to 823 s each on 16 vCPUs (AMD EPYC, Intel Xeon).", "HSE06 single point, 4 runs (162 atoms): 502 to 1,070 s each on 16 vCPUs (AMD EPYC, Intel Xeon)."]}